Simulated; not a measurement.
{"formula": "Tl2Mn2CrS6", "space_group": "C2/m", "property": "Bader charges", "method": {"name": "r²SCAN, with Bader's analysis of the density", "program": "our DFT code", "known_error": "In our tests on over 100 crystals, our DFT code's and VASP's mean charges of an element differed by 0.01 e in the median, and by about 0.3 e at most, in perchlorates, where our DFT code's match a calculation with all the electrons."}, "notes": ["A Bader charge is not an oxidation state: in a salt it's usually smaller, and in an alloy it also counts how the atoms share the space.", "Our own script averages the atoms' charges, and gives any maximum of the density on a bond between two like atoms of a non-metal or metalloid to those atoms.", "Electrons between the atoms, as in an electride, count as an atom's unless the density has a maximum there.", "The values leave out spin–orbit coupling.", "The remaining notes are on the crystal's structure and ground state.", "Without a U, r²SCAN can turn an insulating sulfide or selenide with moments into a metal, as r²SCAN did GaV₄S₈ in our tests, though most such metals had no gap in HSE06 either.", "r²SCAN can give a metal moments that are too large, or that the real one lacks, and can choose the wrong order."], "values": {"mean_charges_e": {"Tl": 0.63, "Mn": 1.36, "Cr": 1.41, "S": -0.9}, "mean_basin_volumes_Å3": {"Tl": 29.2, "Mn": 9.6, "Cr": 9.7, "S": 24.7}}, "structure": {"cell": {"a": 6.112, "b": 10.537, "c": 7.701, "beta": 104.97}, "sites": [["Tl", "4g", 0, 0.1651, 0], ["Mn", "4h", 0, 0.3322, 0.5], ["Cr", "2c", 0, 0, 0.5], ["S", "4i", 0.2794, 0, 0.3268], ["S", "8j", 0.2237, 0.1669, 0.6756]], "relaxed_in": "r²SCAN", "starting_structure": "a calculated one from the Alexandria database"}, "ground_state": {"method": "r²SCAN", "program": "our DFT code", "energy_above_hull_meV_per_atom": 5, "magnetic_order": "ferromagnetic"}, "run_times": {"this_property": ["Our DFT code, r²SCAN single point with Bader charges (11 atoms, 432 k-points, spin-polarised): 79 s on 16 vCPUs (Intel Xeon)."]}}